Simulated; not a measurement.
{"formula": "HgCoBr4", "space_group": "P-42c", "property": "orbital make-up of the electronic states", "method": {"name": "r²SCAN+U+rVV10 (U = 2.3 eV on Co), with Löwdin's projections of the states", "program": "our DFT code", "known_error": "In our tests on eleven compounds of Cr to Ni, VASP's U, which acts on other orbitals than our DFT code's, gave the d states 1 to 9 points more of the valence edge, in one made the lowest empty state another band's, and moved the d states' centre up by up to 0.4 eV and the anion's p down by up to 0.6 in the five where those were compared, while another choice of orbitals often changes a share by 10 to 60% of itself."}, "notes": ["Our DFT code projects the states on free atoms' orbitals, made orthogonal by Löwdin's method, and our own script averages over energy, so counts and shares are approximate.", "A shell's centre is the mean energy of the middle 80% of its filled states, over all its element's atoms, and its marks are the means around their 10% and 90% points. Its count includes its share of the bonds, so a formally empty shell has one too.", "Energies are from the valence-band top, and states are counted down to −12 eV, or −17 for Hg 5d and Br 4p. A shell may have gaps between its marks, so its centre is a mean and needn't be a level. Weight in a distant band can pull a mark far out, and the centre too.", "The U lowers the filled states of the shell that it acts on and raises the empty ones, so these figures depend on its size.", "The shares of the highest filled and the lowest empty state are means over any states that are degenerate with them. Those within 0.3 eV can differ, since a flatter band nearby can outweigh that state.", "These states are calculated without spin–orbit coupling, which would split Br 4p and Hg 5d.", "The remaining notes are on the crystal's structure and ground state.", "In our tests on five chlorides and bromides, the gap in r²SCAN with a U was up to 1.5 eV too narrow.", "r²SCAN+U+rVV10 can choose the wrong magnetic order, or give one to a crystal that really has none."], "caution": "Some of these results are doubtful; see the notes after them.", "structure": {"cell": {"a": 5.78, "c": 11.129}, "sites": [["Hg", "2e", 0, 0, 0], ["Co", "2b", 0.5, 0, 0.25], ["Br", "8n", 0.2663, 0.2704, 0.6322]], "relaxed_in": "r²SCAN+U+rVV10 (U = 2.3 eV on Co)", "starting_structure": "a calculated one from the Alexandria database"}, "values": {"filled_shells": {"Hg 5d": {"electrons_per_atom": 10.0, "centre_eV": -5.78, "lower_mark_eV": -6.0, "upper_mark_eV": -4.2}, "Co 3d": {"electrons_per_atom": 7.3, "centre_eV": -3.36, "lower_mark_eV": -4.9, "upper_mark_eV": -0.9}, "Br 4p": {"electrons_per_atom": 5.5, "centre_eV": -1.75, "lower_mark_eV": -4.2, "upper_mark_eV": -0.5}}, "shares_within_0.3_eV_of_the_valence_band_top_percent": {"Br 4p": 83, "Co 3d": 14, "Hg 5d": 3, "the rest": 1}, "shares_within_0.3_eV_of_the_conduction_band_bottom_percent": {"Br 4p": 30, "Co 3d": 7, "the rest": 63}, "shares_of_the_highest_filled_state_percent": {"Br 4p": 90, "Co 3d": 6, "Hg 5d": 4}, "shares_of_the_lowest_empty_state_percent": {"Br 4p": 29, "Co 3d": 1, "the rest": 70}, "other_spins_edge_below_the_valence_band_top_eV": 0.07, "other_spins_edge_above_the_conduction_band_bottom_eV": 0.1, "top_and_bottom_have_opposite_spins": false}, "ground_state": {"method": "r²SCAN+U+rVV10", "program": "our DFT code", "energy_above_hull_meV_per_atom": 50, "magnetic_order": "ferromagnetic", "kind_of_order_is_decided_in_this_method": false}, "notes_on_the_results": {"notes": ["The rest of the states lies in shells that aren't named, such as most elements' outer s, or in no orbital, as between the atoms. At the conduction-band bottom it is so large that the named shells are a poor description. Most metals' empty p shells aren't projected on, so their neighbours' counts and shares take in part of that weight.", "The remaining notes are on the crystal's structure and ground state.", "The magnetic order is undecided, since the lowest states are too close to rank with confidence.", "The gap depends on the order: in r²SCAN+U+rVV10 and on the same k-points, another state, with opposed spins and no net moment, has a gap that is 0.19 eV wider.", "The electrons with a U may settle in several states, and this is the lowest that a search found in this cell."]}, "run_times": {"this_property": ["Our DFT code, r²SCAN+U+rVV10 single point with density of states (12 atoms, 75 k-points, 500-point k-mesh for the density of states, spin-polarised): 1.9 min on 16 vCPUs (Intel Xeon)."]}}